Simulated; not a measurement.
{"formula": "LaYRh2In4", "space_group": "Amm2", "property": "electric field gradients and quadrupole couplings", "method": {"name": "r²SCAN", "program": "dft", "known_error": "In our tests on 74 crystals, 83 quadrupole couplings of various elements lay typically 10% from the measured ones, and within 25% four times in five, though small ones can be far off."}, "notes": ["The gradients are for atoms at rest. Vzz is the tensor's principal value of largest size. A coupling is the size of eQVzz/h, for the isotope's tabulated quadrupole moment Q (Stone, IAEA, INDC(NDS)-0833, 2021). A site's number counts its element's sites in the structure's order.", "Spin–orbit coupling is left out, which can move the gradients at and beside In. In our tests it moved some heavy elements' by next to nothing, and Bi's in Bi₂Se₃ by over half."], "caution": "Some of these results are doubtful; see the notes after them.", "values": {"sites": {"La": {"Vzz_1e21_V_per_m2": 5.41, "asymmetry": 0.75, "isotope": "139La", "quadrupole_coupling_size_MHz": 26.9, "highest_NQR_line_MHz": 5.43}, "Y": {"Vzz_1e21_V_per_m2": 9.23, "asymmetry": 0.82}, "Rh1": {"Vzz_1e21_V_per_m2": 14.2, "asymmetry": 0.23}, "Rh2": {"Vzz_1e21_V_per_m2": 6.58, "asymmetry": 0.75}, "In1": {"Vzz_1e21_V_per_m2": 7.61, "asymmetry": 0.79, "Vzz_axis": "at 70° to its shortest bond (to Rh)", "isotope": "115In", "quadrupole_coupling_size_MHz": 142, "highest_NQR_line_MHz": 22.4}, "In2": {"Vzz_1e21_V_per_m2": 8.95, "asymmetry": 0.31, "Vzz_axis": "at 83° to its shortest bond (to Rh)", "isotope": "115In", "quadrupole_coupling_size_MHz": 167, "highest_NQR_line_MHz": 27.6}}}, "structure": {"cell": {"a": 7.996, "b": 4.447, "c": 10.103}, "sites": [["La", "2a", 0, 0, 0], ["Y", "2b", 0.5, 0, 0.1288], ["Rh", "2a", 0, 0, 0.2686], ["Rh", "2b", 0.5, 0, 0.8479], ["In", "4c", 0.2058, 0, 0.7094], ["In", "4c", 0.306, 0, 0.4149]], "relaxed_in": "r²SCAN", "starting_structure": "a calculated one from the Open Quantum Materials Database"}, "ground_state": {"method": "r²SCAN", "program": "dft", "energy_above_hull_meV_per_atom": 7, "magnetic_order": "none"}, "notes_on_the_results": {"notes": ["By Löwdin's projections, In1's p orbital along the axis of Vzz holds 0.69 electrons, and the two across it 0.75 each on average; In2's p orbital along the axis of Vzz holds 0.71 electrons, and the two across it 0.77 each on average. These counts move charge from anions to cations, so they compare only between sites with like neighbours, and to about 0.03 electron. In our tests an imbalance of under 0.2 electron followed the gradient poorly.", "At La, Y, Rh1 and Rh2, a coarser mesh of k-points may change the gradient by up to a quarter, or by 0.04 × 10²¹ V/m² where it is small.", "Where the asymmetry is near 1, Vzz's sign and axis say little."]}, "run_times": {"this_property": ["r²SCAN single point with electric field gradients, 2 runs (8 atoms): 21 s (1,024 k-points) and 42 s (2,240 k-points) on 16 vCPUs (AMD EPYC).", "r²SCAN single point (8 atoms, 540 k-points): 53 s on 4 vCPUs (AMD EPYC).", "Together these used 20 vCPU-minutes."]}}